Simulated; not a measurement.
{"formula": "URh2B2C", "space_group": "I4/mmm", "property": "electric field gradients and quadrupole couplings", "method": {"name": "r²SCAN", "program": "dft", "known_error": "In our tests on 74 crystals, none a known magnet or with a U, 83 quadrupole couplings lay typically 10% from the measured ones, but small ones can be far off, and in four salts with nearly degenerate d orbitals Fe's Mössbauer splittings were mostly 1.6 to 3 times too large."}, "notes": ["The gradients are for atoms at rest. Vzz is the tensor's principal value of largest size. A coupling is the size of eQVzz/h, for the isotope's tabulated quadrupole moment Q (Stone, IAEA, INDC(NDS)-0833, 2021).", "Spin–orbit coupling is left out, which can move the gradients at and beside U. In our tests it moved some heavy elements' by next to nothing, and Bi's in Bi₂Se₃ by over half.", "The gradients are those of the magnetic state, whose order, uneven filling of the orbitals or slight distortion can give a site a gradient or an asymmetry that the structure's symmetry forbids. Where it makes a site's atoms differ, the largest is given. An NQR line leaves out the hyperfine field of that order, which would split it.", "The remaining notes are on the crystal's structure and ground state.", "A partly filled 5f shell has several states in r²SCAN, and a calculation can end in one that is up to 0.1 eV per atom above the lowest, with another gap and another ranking of the magnetic orders. In our tests, r²SCAN's volumes for metals with moments on uranium ran from 4% too small to 7% too large.", "DFT can miss strong correlation in the 5f bands of uranium, so the real states at the Fermi level may be quite different.", "r²SCAN can give a metal moments that are too large, or that the real one lacks, and can choose the wrong order."], "caution": "Some of these results are doubtful; see the notes after them.", "structure": {"cell": {"a": 3.806, "c": 10.205}, "sites": [["U", "2a", 0, 0, 0], ["Rh", "4d", 0, 0.5, 0.25], ["B", "4e", 0, 0, 0.3523], ["C", "2b", 0, 0, 0.5]], "relaxed_in": "r²SCAN", "starting_structure": "a calculated one from the Materials Project"}, "values": {"sites": {"U": {"Vzz_1e21_V_per_m2": null}, "Rh": {"Vzz_1e21_V_per_m2": 16.0, "asymmetry": 0.04}, "B": {"Vzz_1e21_V_per_m2": -1.28, "asymmetry": 0.02, "Vzz_axis": "along c (towards a neighbouring C)", "isotope": "11B", "quadrupole_coupling_size_MHz": 1.25, "highest_NQR_line_MHz": 0.626}, "C": {"Vzz_1e21_V_per_m2": -2.45, "asymmetry": 0.12}}}, "ground_state": {"method": "r²SCAN", "program": "dft", "energy_above_hull_meV_per_atom": 0, "magnetic_order": "antiferromagnetic", "kind_of_order_is_decided_in_this_method": false}, "notes_on_the_results": {"notes": ["In 10²¹ V/m², Vzz comes out as +5.59 (asymmetry 0.52) at U. That isn't given as a value, since the f shell may be partly filled, and this calculation can't be relied on for which of its orbitals are filled.", "By Löwdin's projections, B's p orbital along the axis of Vzz holds 0.91 electrons, and the two across it 0.81 each on average. These counts move charge from anions to cations, so they compare only between sites with like neighbours, and to about 0.03 electron. In our tests an imbalance of under 0.2 electron followed the gradient poorly.", "At Rh and C, a coarser mesh of k-points may change the gradient by up to a quarter, or by 0.04 × 10²¹ V/m² where it is small.", "The remaining notes are on the crystal's structure and ground state.", "The ground state's moments on uranium are the spins alone, without the orbital moments that spin–orbit coupling brings. The real moments on uranium, and their order, may be quite different, and in many such metals they vanish.", "The magnetic order is undecided, since the lowest states are too close to rank with confidence.", "In its magnetic order, a distortion strains the crystal by up to 0.9% and shifts atoms by up to 0.01 Å, which is averaged out in the structure that is given."]}, "run_times": {"this_property": ["r²SCAN single point with electric field gradients, 2 runs (12 atoms, spin-polarised): 71 s (768 k-points) and 2.1 min (1,512 k-points) on 16 vCPUs (AMD EPYC).", "r²SCAN single point (12 atoms, 588 k-points, spin-polarised): 71 s on 16 vCPUs (AMD EPYC).", "Together these used 72 vCPU-minutes."]}}